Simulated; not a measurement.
{"material": "amorphous SiO₂/largely crystalline HfO₂ with an oxide layer of U, at 3.6×10¹⁴ cations/cm²", "family": "thinner and thicker dipole layers between amorphous silica and largely crystalline hafnia", "design": {"dopant": "U", "codopant": null, "share": 50, "cations": 4}, "added_cations_1e14_per_cm2": {"U": 3.63}, "method": "Learned potentials made this structure. NEP89 quenched the two films, and PET-MAD relaxed them, and then, with every mass set to 25 u, melted the middle of the stack at 5000 K, held it at 3200 K for 4.5 ps, cooled it to 1400 K in 9 ps and then to 100 K, and relaxed it. r²SCAN at 500 eV (PAW, Γ point, dipole correction) then relaxed it for up to 12 steps, towards 0.12 eV/Å. Atoms tagged 0 stayed where the potentials put them, and those tagged 2 moved as one body. The undoped stacks' and crystalline oxides' values were calculated beforehand in the DFT code, with the same PAW files. A threshold shift is the vacuum step of a blank, which is the same stack with a layer of HfO₂, less this stack's. The blank's layer has as many cations as this one. What HSE06 adds to the blank is taken from a blank with eight. No cell was tested for whether bonds still join the silica to the hafnia.", "check_against_measurements": "At this dose the method failed its check. With La, Al and Y, mean shifts from the blank were 0.165 V off, where predicting no shift gives 0.166, though the three came out in the measured order. From the stack with no layer, which wasn't the check's zero, they were 0.05 V off. The measured values were interpolated or scaled from other doses, and the other elements and quantities are unchecked at this one. No measured shift was compared for U.", "limits": "There is no silicon channel, gate metal or fixed charge, and the layer was put at the interface by hand. The potentials have no explicit long-range electrostatics. PET-MAD's energies favour large dipoles more than r²SCAN's do, so it probably exaggerates differences between layers. The slab's free faces can set its gap. The melt's height is fixed by an assumed volume for each oxide, which the added thickness mostly repeats.", "note": "This is one small glass. Its step scatters from glass to glass by 0.6 to 1.2 V, depending on the layer, so only the mean of many is a prediction. A state's shares are as the DFT code divides it among the atoms, and another division would give other shares.", "zero_of_the_shifts": "The blank only adds HfO₂ to HfO₂, which should shift nothing, yet its vacuum step lies 0.21 ± 0.05 V from that of the stack with no layer, for an unknown cause. So the zero of these shifts is unsure by about that much, and those from the blank were mostly more negative than the measured ones.", "threshold_shift_of_all_cells_V": {"mean": -0.295, "standard_error": 0.068, "cells": 122, "mean_from_the_stack_with_no_layer": -0.094}, "r2SCAN": {"vacuum_step_hafnia_less_silica_eV": -0.985, "slab_gap_eV": 1.195, "highest_filled_state_shares": {"O": 0.96, "Si": 0.0, "Hf": 0.04, "U": 0.0}, "lowest_empty_state_shares": {"O": 0.11, "Si": 0.0, "Hf": 0.01, "U": 0.88}, "threshold_shift_V": -0.406, "largest_force_left_eV_per_angstrom": 0.102, "dopants": {"U": {"effective_coordination_number": 4.01, "oxygen_bond_angstrom": 1.979, "share_of_its_oxygens_on_Si": 0.06, "share_of_its_oxygens_on_Hf": 0.81}}, "Si_O_Si_bridges": 42, "oxygens_on_one_Si": 12, "O_O_bonds": 0}, "structure_from_the_learned_potentials": {"cell_angstrom": [10.5, 10.5, 29.0], "elements": "O O O O O O O O O O Si O O Si O Si O Si Si Si O O Si O Si Si O O O O O O O O O Si Si Si Si O O O O Si Si Si Si O O O O O O Si O Si Si Si O Si Si O O O Si O O O O O O O O O Hf O O Hf O O O O Hf Hf O Hf Hf O O O O O O O Hf Hf Hf O O O Hf O O O O Hf O O O O O Hf Hf O O O O Hf O O O Hf Hf O O Hf Hf O O O Hf O Hf O O Hf Hf O Hf O Hf O O O O O U U O O O O O O O U O O O U", "tags": "1111110101100110011011001100011111101000000011001010110101000101010000002122121222221111211211111221122111122212122222112121221122222111112122111111111111111111", "positions_angstrom": [[1.823, 6.548, 12.222], [3.85, 0.06, 17.815], [0.04, 2.625, 11.326], [1.177, 0.51, 10.306], [9.929, 5.54, 11.409], [2.641, 0.351, 15.028], [4.453, 9.65, 6.959], [9.153, 9.884, 10.784], [8.537, 1.467, 6.51], [8.332, 7.306, 10.473], [3.422, 6.106, 12.106], [7.376, 3.233, 5.197], [0.946, 4.693, 7.199], [3.909, 3.034, 12.559], [6.002, 0.317, 10.904], [6.876, 3.673, 9.121], [5.668, 2.308, 6.722], [6.512, 1.488, 12.014], [1.414, 2.142, 10.574], [7.638, 4.477, 6.238], [7.62, 4.681, 10.178], [6.99, 2.122, 9.578], [7.037, 1.801, 5.983], [3.736, 7.984, 9.018], [9.82, 6.382, 15.535], [10.318, 10.268, 9.733], [4.227, 7.091, 6.611], [0.634, 2.072, 6.791], [2.06, 8.692, 7.092], [8.102, 1.755, 12.144], [5.873, 5.022, 16.076], [3.956, 5.991, 10.565], [5.421, 2.708, 11.91], [8.614, 7.484, 15.839], [3.551, 4.601, 12.637], [10.15, 5.696, 7.223], [8.675, 8.506, 11.539], [1.544, 3.213, 7.528], [5.978, 0.838, 9.37], [6.539, 0.26, 5.606], [0.088, 8.867, 8.925], [5.784, 6.479, 8.588], [7.687, 3.846, 7.736], [4.573, 2.698, 7.848], [6.34, 0.001, 14.742], [4.832, 7.08, 9.758], [0.469, 8.68, 7.343], [9.09, 5.178, 6.098], [4.388, 7.159, 12.843], [5.279, 3.87, 8.763], [6.005, 0.594, 13.274], [10.352, 9.984, 6.567], [2.734, 2.363, 11.563], [9.719, 1.939, 12.579], [9.738, 0.863, 8.698], [0.213, 6.518, 12.462], [5.798, 6.813, 6.981], [8.843, 5.798, 10.19], [4.536, 1.378, 8.804], [9.944, 0.983, 7.097], [3.575, 8.362, 7.429], [2.343, 8.75, 17.039], [6.461, 5.6, 6.152], [5.642, 8.086, 10.67], [6.073, 9.755, 6.822], [3.37, 9.812, 12.42], [9.519, 5.755, 8.716], [6.605, 8.215, 6.67], [3.15, 3.108, 7.188], [6.627, 10.364, 8.238], [1.504, 2.949, 9.116], [10.481, 7.232, 6.826], [4.556, 1.187, 21.985], [9.383, 4.913, 16.104], [1.054, 7.908, 23.375], [1.051, 9.162, 21.792], [0.367, 6.832, 16.736], [6.302, 5.324, 22.274], [4.776, 2.792, 17.744], [1.056, 6.437, 21.987], [6.302, 3.949, 23.745], [8.05, 9.164, 21.792], [9.803, 5.326, 22.275], [4.555, 2.657, 23.376], [9.772, 4.707, 20.068], [5.193, 2.852, 15.793], [7.985, 9.111, 19.636], [9.736, 1.205, 16.327], [8.053, 6.44, 21.985], [2.811, 4.979, 20.193], [3.044, 10.41, 20.133], [1.056, 3.911, 21.795], [6.281, 5.184, 20.184], [7.435, 8.747, 12.515], [7.769, 3.889, 19.703], [9.231, 9.506, 16.064], [4.592, 4.122, 19.607], [2.805, 1.509, 23.802], [2.803, 3.95, 23.753], [1.096, 4.806, 18.242], [9.567, 1.081, 18.366], [9.799, 1.511, 23.802], [2.805, 6.761, 23.803], [2.839, 5.495, 16.018], [4.07, 2.676, 14.14], [5.342, 8.856, 12.44], [2.767, 8.404, 14.549], [6.303, 9.201, 23.75], [8.054, 1.192, 21.976], [4.554, 6.439, 21.983], [5.52, 9.089, 14.626], [9.801, 0.074, 22.275], [4.778, 1.13, 19.272], [6.302, 6.758, 23.802], [9.803, 6.76, 23.801], [4.559, 9.164, 21.79], [4.55, 3.912, 21.794], [2.803, 0.075, 22.275], [0.239, 9.779, 17.7], [0.139, 0.633, 12.952], [1.052, 1.187, 21.992], [9.809, 5.956, 18.406], [4.555, 7.908, 23.374], [6.653, 7.838, 18.5], [2.804, 9.202, 23.744], [8.053, 2.658, 23.371], [3.868, 9.566, 15.923], [6.28, 10.407, 20.033], [8.053, 3.916, 21.789], [6.308, 1.508, 23.799], [8.052, 7.909, 23.376], [9.802, 3.952, 23.746], [6.306, 0.072, 22.274], [0.25, 9.212, 14.843], [9.49, 10.49, 20.105], [1.429, 3.531, 19.745], [8.956, 2.951, 15.698], [5.422, 0.75, 15.858], [1.053, 2.66, 23.379], [9.344, 7.623, 19.291], [2.804, 5.322, 22.279], [9.798, 9.202, 23.747], [8.227, 10.022, 17.838], [7.081, 2.756, 15.332], [10.137, 8.041, 12.231], [4.611, 7.653, 16.715], [2.572, 6.493, 17.475], [1.87, 9.828, 18.719], [4.48, 5.624, 18.259], [7.893, 10.364, 14.962], [0.903, 1.681, 18.929], [3.268, 2.507, 19.789], [9.649, 2.904, 13.877], [10.369, 6.206, 14.028], [7.893, 5.365, 18.211], [6.214, 6.489, 17.241], [2.111, 7.451, 19.051], [8.616, 2.793, 18.194], [6.155, 2.64, 19.817], [1.708, 9.723, 13.556]]}, "structure_after_r2SCAN": {"cell_angstrom": [10.5, 10.5, 29.0], "elements": "O O O O O O O O O O Si O O Si O Si O Si Si Si O O Si O Si Si O O O O O O O O O Si Si Si Si O O O O Si Si Si Si O O O O O O Si O Si Si Si O Si Si O O O Si O O O O O O O O O Hf O O Hf O O O O Hf Hf O Hf Hf O O O O O O O Hf Hf Hf O O O Hf O O O O Hf O O O O O Hf Hf O O O O Hf O O O Hf Hf O O Hf Hf O O O Hf O Hf O O Hf Hf O Hf O Hf O O O O O U U O O O O O O O U O O O U", "tags": "1111110101100110011011001100011111101000000011001010110101000101010000002122121222221111211211111221122111122212122222112121221122222111112122111111111111111111", "positions_angstrom": [[1.792, 6.42, 12.2], [3.605, -0.241, 17.775], [0.004, 2.556, 11.36], [1.159, 0.487, 10.302], [9.902, 5.449, 11.374], [2.532, 0.126, 15.002], [4.453, 9.65, 6.959], [9.172, 9.828, 10.808], [8.537, 1.467, 6.51], [8.323, 7.274, 10.468], [3.4, 6.008, 12.079], [7.376, 3.233, 5.197], [0.946, 4.693, 7.199], [3.868, 2.938, 12.55], [5.989, 0.267, 10.89], [6.876, 3.673, 9.121], [5.668, 2.308, 6.722], [6.47, 1.377, 12.055], [1.379, 2.117, 10.56], [7.638, 4.477, 6.238], [7.599, 4.673, 10.184], [6.986, 2.12, 9.579], [7.037, 1.801, 5.983], [3.736, 7.984, 9.018], [9.728, 6.105, 15.473], [10.3, 10.253, 9.729], [4.227, 7.091, 6.611], [0.634, 2.072, 6.791], [2.06, 8.692, 7.092], [8.06, 1.636, 12.171], [5.636, 4.729, 15.929], [3.902, 5.935, 10.524], [5.398, 2.608, 11.957], [8.515, 7.198, 15.718], [3.574, 4.514, 12.626], [10.15, 5.696, 7.223], [8.665, 8.45, 11.547], [1.544, 3.213, 7.528], [5.978, 0.838, 9.37], [6.539, 0.26, 5.606], [0.088, 8.867, 8.925], [5.784, 6.479, 8.588], [7.687, 3.846, 7.736], [4.573, 2.698, 7.848], [6.221, -0.182, 14.757], [4.796, 7.031, 9.742], [0.469, 8.68, 7.343], [9.09, 5.178, 6.098], [4.355, 7.06, 12.822], [5.279, 3.87, 8.763], [5.932, 0.452, 13.291], [10.352, 9.984, 6.567], [2.702, 2.316, 11.534], [9.674, 1.837, 12.594], [9.738, 0.863, 8.698], [0.186, 6.387, 12.446], [5.798, 6.813, 6.981], [8.826, 5.77, 10.173], [4.536, 1.378, 8.804], [9.944, 0.983, 7.097], [3.575, 8.362, 7.429], [2.17, 8.428, 16.962], [6.461, 5.6, 6.152], [5.621, 8.008, 10.672], [6.073, 9.755, 6.822], [3.32, 9.694, 12.392], [9.519, 5.755, 8.716], [6.605, 8.215, 6.67], [3.15, 3.108, 7.188], [6.627, 10.364, 8.238], [1.504, 2.949, 9.116], [10.481, 7.232, 6.826], [4.347, 0.709, 21.915], [9.242, 4.66, 16.093], [0.845, 7.43, 23.305], [0.842, 8.684, 21.722], [0.236, 6.523, 16.714], [6.094, 4.846, 22.204], [4.548, 2.542, 17.71], [0.847, 5.959, 21.917], [6.093, 3.471, 23.675], [7.841, 8.686, 21.722], [9.594, 4.847, 22.204], [4.346, 2.178, 23.306], [9.546, 4.305, 19.982], [5.037, 2.615, 15.783], [7.796, 8.7, 19.556], [9.614, 0.891, 16.306], [7.844, 5.962, 21.914], [2.607, 4.574, 20.077], [2.87, 9.978, 20.076], [0.848, 3.433, 21.725], [6.074, 4.738, 20.124], [7.415, 8.688, 12.51], [7.558, 3.478, 19.648], [9.118, 9.203, 15.976], [4.387, 3.734, 19.519], [2.596, 1.031, 23.732], [2.594, 3.472, 23.683], [0.89, 4.41, 18.166], [9.376, 0.694, 18.319], [9.59, 1.032, 23.732], [2.596, 6.282, 23.732], [2.635, 5.138, 16.021], [3.941, 2.508, 14.116], [5.287, 8.768, 12.412], [2.638, 8.215, 14.458], [6.094, 8.722, 23.68], [7.845, 0.714, 21.906], [4.345, 5.961, 21.913], [5.42, 8.898, 14.606], [9.592, -0.404, 22.205], [4.589, 0.731, 19.31], [6.093, 6.28, 23.731], [9.594, 6.282, 23.73], [4.35, 8.685, 21.72], [4.342, 3.434, 21.724], [2.594, -0.404, 22.204], [0.061, 9.422, 17.651], [0.098, 0.529, 12.952], [0.844, 0.709, 21.922], [9.561, 5.505, 18.285], [4.346, 7.43, 23.304], [6.422, 7.474, 18.4], [2.595, 8.723, 23.673], [7.844, 2.18, 23.301], [3.741, 9.292, 15.864], [6.072, 9.955, 19.97], [7.844, 3.438, 21.719], [6.099, 1.029, 23.729], [7.844, 7.431, 23.306], [9.593, 3.474, 23.676], [6.097, -0.406, 22.204], [0.15, 9.02, 14.764], [9.284, 10.065, 20.036], [1.23, 3.114, 19.677], [8.827, 2.656, 15.742], [5.26, 0.502, 15.875], [0.844, 2.182, 23.309], [9.084, 7.178, 19.151], [2.595, 4.844, 22.209], [9.589, 8.723, 23.677], [8.063, 9.648, 17.765], [6.956, 2.46, 15.372], [10.112, 7.922, 12.254], [4.41, 7.32, 16.61], [2.39, 6.127, 17.477], [1.726, 9.47, 18.615], [4.349, 5.315, 18.191], [7.766, 10.144, 14.971], [0.739, 1.238, 18.874], [3.066, 2.099, 19.75], [9.566, 2.728, 13.94], [10.335, 5.968, 13.99], [7.601, 4.954, 18.109], [6.021, 6.168, 17.11], [2.009, 7.166, 19.022], [8.491, 2.451, 18.126], [5.97, 2.196, 19.73], [1.618, 9.578, 13.485]]}, "run_times": ["melt and quench of 2 cells with the learned potential PET-MAD, 64 runs (160 atoms): 1,976 to 4,891 s each on 4 vCPUs (AMD EPYC, Intel Xeon).", "r²SCAN relaxation, 128 runs (160 atoms): 357 to 4,882 s each on 16 vCPUs (AMD EPYC, Intel Xeon).", "HSE06 single point, 4 runs (160 atoms): 571 to 777 s each on 16 vCPUs (AMD EPYC)."]}